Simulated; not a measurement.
{"material": "Zr₂Pd on ZnO(10-10)", "family": "contacts to zinc oxide and gallium oxide", "design": {"semiconductor": "ZnO", "face": "(10-10)", "contact": "Zr2Pd"}, "name": "Zr₂Pd on ZnO(10-10)", "semiconductor": "ZnO", "semiconductor_face": "(10-10)", "contact": "Zr2Pd", "contact_structure": "relaxed from COD 1522408", "contact_space_group": "I4/mmm", "spin": "none, so any magnetic order is left out", "terminating_element": null, "segregated_element": null, "method": "Periodic cells of alternating semiconductor and contact, each with two interfaces and its own orientation of the contact, which takes the strain. The learned potential PET-MAD chose each cell's endings and arrangement. Our DFT code then relaxed all but the semiconductor's middle in r²SCAN (PAW, 480 eV). A barrier joins r²SCAN's Fermi level to the bulk's HSE06 band edges through the electrostatic potential in that middle, with spin–orbit coupling in the valence edge. It and the interface energy are means of the cell's two interfaces. The interface energy is against the bulk semiconductor and the strained contact, whose strain energy is the learned potential's, at the chemical potentials given, which are in the middle of any range that is left free, and against the pure element for any added atoms. That with no reservoir has each cell at the potentials that favour it least, of those that the two crystals allow. A relaxation has settled once its forces are under 0.12 eV/Å and the next step promises under 0.03 eV, or once they are under 0.35 eV/Å and two steps have gained under 0.03 eV.", "check_against_measurements": {"summary": "This method failed its comparison with measurements on such contacts. Against published electron barriers of 28 contacts on ZnO and β-Ga₂O₃, it was 0.57 eV off (root mean square), and 0.28 eV too low on average. The difference between two contacts was 0.75 eV off, which is worse than the 0.25 eV of predicting none, as it makes barriers vary with the metal far more than measured ones do. Compounds and interface energies are unchecked. That comparison came before the search was made to favour stoichiometric faces, and a rerun of most of its cases was still worse than predicting none. The calculated gaps of ZnO and β-Ga₂O₃ are only 2.50 and 4.19 eV, against a measured 3.35 (as quoted in Allen's thesis, University of Canterbury, 2008) and 4.88 (as quoted by Mock et al., Physical Review B 96, 245205, 2017), so hole barriers are probably too low. So these values are this method's, and aren't known to be a real contact's.", "properties": {}}, "notes": ["every interface is clean and at 0 K; the search lets the outer 3 to 4 Å of each crystal mix, which for a reactive metal can take up most or all of the contact, as that may be only 11 Å thick", "the search is short and can miss the lowest arrangement, and the barriers have no image lowering or band bending", "the k-mesh is shifted to leave out the zone's centre, so states at a band's very edge aren't sampled; a negative barrier means that the Fermi level lies in the band, and its size is rough", "VASP supplied the band edges' small steps from the k-mesh to the true extrema, and the spin–orbit shift", "in choosing the cells, any more or less O than a stoichiometric face has was priced at whichever end of the semiconductor's range of chemical potentials favours it least"], "caution": "Some of these results are doubtful; see the notes after them.", "electron_barrier_eV": -0.15, "hole_barrier_eV": 2.65, "hse06_band_gap_eV": 2.5, "interface_energy_J_per_m2": -2.22, "interface_energy_with_no_reservoir_J_per_m2": -1.45, "values_are": "means over the cells", "cells_without_a_result": 0, "barrier_standard_error_eV": 0.38, "barrier_standard_error_is": "from the difference between a cell's two interfaces", "chemical_potentials_against_the_elements_eV": {"Zn": -1.64, "O": -1.64, "Zr": -0.38, "Pd": -0.75}, "cells": [{"contact_face": "(001)", "contact_strains_percent": [4.5, -2.8], "area_angstrom2": 67.7, "formula": "O74Pd18Zn70Zr36", "electron_barrier_eV": -0.15, "hole_barrier_eV": 2.65, "interface_energy_J_per_m2": -2.22, "rough_electron_barriers_at_the_semiconductors_upper_and_lower_faces_from_the_field_in_its_middle_eV": [0.23, -0.53], "k_mesh": [4, 4, 1], "largest_force_eV_per_angstrom": 0.099, "relaxation_settled": true, "thickest_mixed_layer_angstrom": 2.2, "contact_atoms": 54, "contact_atoms_over_3.6_angstrom_from_the_semiconductors": 28, "structure_from_the_learned_potential": {"lattice_angstrom": [[6.478, 0.0, 0.0], [0.0, 10.451, 0.0], [3.229, -2.054, 41.246]], "species": ["Pd", "Pd", "Pd", "Pd", "Pd", "Pd", "Zn", "Zn", "Zr", "Zr", "Zr", "Zr", "Zn", "Zn", "O", "O", "Zr", "Zr", "O", "O", "O", "O", "Zn", "Zn", "O", "O", "Zn", "Zn", "Zn", "O", "O", "Zn", "O", "O", "Zn", "Zn", "O", "O", "Zn", "Zn", "O", "O", "Zn", "Zn", "O", "O", "O", "O", "Zn", "Zn", "Zn", "Zn", "Zn", "O", "Zn", "O", "Zn", "O", "Zn", "O", "Zn", "O", "Zn", "O", "Zn", "O", "Zn", "O", "Zn", "O", "Zn", "O", "Zn", "O", "Zn", "O", "Zn", "O", "Zn", "O", "Zn", "O", "Zn", "O", "Zn", "O", "Zn", "O", "Zn", "O", "Zn", "O", "Zn", "O", "Zn", "O", "Zn", "O", "Zn", "O", "Zn", "O", "Zn", "O", "Zn", "O", "Zn", "O", "Zn", "O", "Zn", "O", "Zn", "O", "Zn", "O", "Zn", "Zn", "Zn", "Zn", "O", "O", "O", "O", "O", "O", "Zn", "Zn", "Zn", "Zn", "O", "O", "Zn", "Zn", "O", "O", "O", "O", "Zn", "Zn", "O", "O", "Zn", "Zn", "Zn", "Zn", "O", "O", "O", "O", "Zn", "Zn", "O", "O", "Zr", "Zr", "O", "O", "Zr", "Zr", "Zr", "Zr", "Pd", "Pd", "Pd", "Pd", "Pd", "Pd", "Zr", "Zr", "Zr", "Zr", "Zr", "Zr", "Zr", "Zr", "Zr", "Zr", "Zr", "Zr", "Pd", "Pd", "Pd", "Pd", "Pd", "Pd", "Zr", "Zr", "Zr", "Zr", "Zr", "Zr", "Zr", "Zr", "Zr", "Zr", "Zr", "Zr"], "cartesian_positions_angstrom": [[1.616, 9.92, -15.564], [4.867, 9.886, -15.564], [4.845, 6.227, -15.546], [1.619, 6.253, -15.546], [1.7, 2.534, -14.832], [4.782, 3.208, -14.772], [0.0, 8.083, -14.454], [3.235, 8.086, -14.446], [3.226, 5.301, -13.462], [3.246, 0.412, -13.488], [-0.011, 5.334, -13.454], [0.008, 0.394, -13.459], [1.394, 2.841, -12.346], [5.096, 2.815, -12.31], [1.648, 10.35, -12.194], [4.84, 10.363, -12.188], [4.866, 8.075, -12.235], [1.612, 8.067, -12.231], [4.832, 5.874, -12.143], [1.626, 5.87, -12.138], [4.859, 3.152, -10.346], [1.623, 3.143, -10.363], [4.852, 5.113, -10.232], [1.615, 5.104, -10.231], [4.856, 8.363, -10.207], [1.622, 8.363, -10.205], [1.62, 10.416, -10.164], [4.858, 10.413, -10.158], [3.237, 2.572, -9.385], [-0.003, 5.756, -9.358], [3.234, 5.754, -9.356], [6.482, 2.57, -9.369], [3.239, 0.573, -9.342], [0.002, 0.572, -9.341], [0.0, 7.705, -9.236], [3.239, 7.702, -9.232], [3.239, 3.182, -7.53], [0.001, 3.186, -7.523], [-0.002, 5.152, -7.423], [3.237, 5.148, -7.422], [-0.001, 8.436, -7.461], [3.238, 8.438, -7.459], [3.238, 10.416, -7.408], [-0.0, 10.414, -7.406], [1.618, 5.824, -6.558], [4.856, 5.824, -6.559], [1.619, 0.609, -6.545], [4.858, 0.609, -6.546], [1.622, 2.587, -6.54], [4.857, 2.587, -6.542], [1.619, 7.8, -6.498], [4.857, 7.8, -6.498], [4.858, 0.003, -4.635], [4.858, 8.474, -4.681], [4.858, 5.218, -4.639], [4.858, 3.239, -4.704], [1.619, 0.003, -4.635], [1.619, 8.474, -4.681], [1.619, 5.219, -4.639], [1.62, 3.24, -4.702], [3.239, 7.846, -3.74], [3.239, 5.866, -3.74], [3.239, 2.62, -3.74], [3.239, 0.64, -3.74], [6.478, 7.846, -3.74], [6.478, 5.866, -3.74], [6.478, 2.62, -3.74], [6.478, 0.64, -3.74], [6.478, 0.008, -1.87], [6.478, 8.479, -1.87], [6.478, 5.233, -1.87], [6.478, 3.253, -1.87], [3.239, 0.008, -1.87], [3.239, 8.479, -1.87], [3.239, 5.233, -1.87], [3.239, 3.253, -1.87], [4.858, 7.846, -0.935], [4.858, 5.866, -0.935], [4.858, 2.62, -0.935], [4.858, 0.64, -0.935], [1.619, 7.846, -0.935], [1.619, 5.866, -0.935], [1.619, 2.62, -0.935], [1.619, 0.64, -0.935], [1.619, 0.008, 0.935], [1.619, 8.479, 0.935], [1.619, 5.233, 0.935], [1.619, 3.253, 0.935], [4.858, 0.008, 0.935], [4.858, 8.479, 0.935], [4.858, 5.233, 0.935], [4.858, 3.253, 0.935], [6.478, 7.846, 1.87], [6.478, 5.866, 1.87], [6.478, 2.62, 1.87], [6.478, 0.64, 1.87], [3.239, 7.846, 1.87], [3.239, 5.866, 1.87], [3.239, 2.62, 1.87], [3.239, 0.64, 1.87], [3.239, 0.008, 3.74], [3.239, 8.479, 3.74], [3.239, 5.233, 3.74], [3.239, 3.253, 3.74], [6.478, 0.008, 3.74], [6.478, 8.479, 3.74], [6.478, 5.233, 3.74], [6.478, 3.253, 3.74], [1.619, 7.831, 4.64], [1.619, 5.852, 4.711], [1.62, 2.626, 4.656], [1.619, 0.646, 4.654], [4.858, 7.832, 4.642], [4.858, 5.853, 4.707], [4.858, 2.626, 4.66], [4.858, 0.647, 4.653], [4.857, 10.436, 6.482], [1.619, 10.436, 6.484], [4.857, 5.218, 6.56], [1.618, 5.223, 6.569], [1.62, 8.45, 6.534], [1.621, 3.251, 6.55], [4.859, 8.45, 6.537], [4.859, 3.245, 6.558], [6.476, 0.628, 7.394], [3.24, 0.628, 7.395], [3.238, 7.8, 7.416], [0.002, 7.8, 7.416], [0.008, 2.602, 7.445], [3.234, 2.602, 7.446], [6.472, 5.827, 7.562], [3.242, 5.827, 7.563], [0.005, 10.397, 9.216], [3.232, 10.397, 9.218], [3.231, 8.413, 9.32], [0.011, 8.413, 9.319], [0.012, 3.243, 9.363], [3.232, 3.243, 9.365], [3.273, 5.214, 9.415], [6.443, 5.215, 9.415], [1.619, 0.591, 10.056], [4.857, 0.585, 10.071], [4.861, 2.548, 10.168], [4.859, 7.891, 10.201], [1.621, 2.562, 10.28], [1.62, 7.869, 10.232], [1.618, 5.842, 10.41], [4.858, 5.913, 10.464], [1.622, 8.905, 11.992], [4.861, 8.854, 12.001], [1.604, 0.669, 12.054], [4.873, 0.663, 12.061], [3.344, 4.194, 12.142], [6.368, 4.196, 12.141], [1.621, 5.41, 12.459], [4.859, 5.606, 12.616], [3.162, 6.778, 12.726], [0.077, 6.778, 12.727], [3.237, 8.826, 13.26], [0.005, 8.823, 13.262], [3.222, 2.615, 13.389], [0.015, 2.619, 13.392], [4.851, 0.439, 14.784], [1.628, 0.437, 14.787], [1.617, 4.122, 15.253], [4.85, 4.12, 15.262], [4.853, 7.935, 15.43], [1.616, 7.963, 15.456], [6.47, 9.605, 16.844], [6.471, 5.987, 16.64], [6.472, 2.415, 16.766], [3.238, 9.603, 16.848], [3.236, 5.987, 16.644], [3.232, 2.412, 16.765], [4.852, 0.815, 18.91], [4.854, 7.687, 18.796], [4.853, 4.298, 18.74], [1.613, 0.817, 18.906], [1.614, 7.686, 18.794], [1.613, 4.297, 18.737], [3.234, 2.637, 20.458], [3.227, 9.449, 20.448], [3.231, 5.96, 20.546], [6.462, 2.636, 20.458], [6.477, 9.449, 20.448], [6.47, 5.961, 20.549], [4.847, 0.789, 22.162], [4.85, 7.812, 22.167], [4.847, 4.192, 22.205], [1.61, 0.803, 22.159], [1.611, 7.808, 22.166], [1.608, 4.19, 22.204], [3.229, 2.405, 24.345], [3.228, 9.608, 24.299], [3.228, 6.008, 24.039], [6.455, 2.398, 24.348], [6.484, 9.607, 24.306], [6.467, 6.011, 24.043]]}, "structure_relaxed_in_r2scan": {"lattice_angstrom": [[6.478, 0.0, 0.0], [0.0, 10.451, 0.0], [3.234, -2.156, 41.213]], "species": ["Pd", "Pd", "Pd", "Pd", "Pd", "Pd", "Zn", "Zn", "Zr", "Zr", "Zr", "Zr", "Zn", "Zn", "O", "O", "Zr", "Zr", "O", "O", "O", "O", "Zn", "Zn", "O", "O", "Zn", "Zn", "Zn", "O", "O", "Zn", "O", "O", "Zn", "Zn", "O", "O", "Zn", "Zn", "O", "O", "Zn", "Zn", "O", "O", "O", "O", "Zn", "Zn", "Zn", "Zn", "Zn", "O", "Zn", "O", "Zn", "O", "Zn", "O", "Zn", "O", "Zn", "O", "Zn", "O", "Zn", "O", "Zn", "O", "Zn", "O", "Zn", "O", "Zn", "O", "Zn", "O", "Zn", "O", "Zn", "O", "Zn", "O", "Zn", "O", "Zn", "O", "Zn", "O", "Zn", "O", "Zn", "O", "Zn", "O", "Zn", "O", "Zn", "O", "Zn", "O", "Zn", "O", "Zn", "O", "Zn", "O", "Zn", "O", "Zn", "O", "Zn", "O", "Zn", "O", "Zn", "Zn", "Zn", "Zn", "O", "O", "O", "O", "O", "O", "Zn", "Zn", "Zn", "Zn", "O", "O", "Zn", "Zn", "O", "O", "O", "O", "Zn", "Zn", "O", "O", "Zn", "Zn", "Zn", "Zn", "O", "O", "O", "O", "Zn", "Zn", "O", "O", "Zr", "Zr", "O", "O", "Zr", "Zr", "Zr", "Zr", "Pd", "Pd", "Pd", "Pd", "Pd", "Pd", "Zr", "Zr", "Zr", "Zr", "Zr", "Zr", "Zr", "Zr", "Zr", "Zr", "Zr", "Zr", "Pd", "Pd", "Pd", "Pd", "Pd", "Pd", "Zr", "Zr", "Zr", "Zr", "Zr", "Zr", "Zr", "Zr", "Zr", "Zr", "Zr", "Zr"], "cartesian_positions_angstrom": [[1.637, 9.872, -15.61], [4.843, 9.886, -15.594], [4.848, 6.361, -15.589], [1.62, 6.344, -15.563], [1.682, 2.434, -14.811], [4.793, 3.37, -14.768], [-0.004, 8.13, -14.484], [3.239, 8.116, -14.439], [3.2, 5.257, -13.461], [3.272, 0.554, -13.499], [-0.017, 5.364, -13.392], [0.014, 0.452, -13.427], [1.368, 2.936, -12.34], [5.101, 2.815, -12.306], [1.688, 10.426, -12.194], [4.819, 10.382, -12.184], [4.906, 8.101, -12.318], [1.568, 8.124, -12.32], [4.795, 5.867, -12.129], [1.654, 5.914, -12.11], [4.852, 3.173, -10.318], [1.628, 3.167, -10.322], [4.848, 5.128, -10.241], [1.622, 5.126, -10.246], [4.858, 8.368, -10.257], [1.618, 8.385, -10.259], [1.626, 10.437, -10.193], [4.86, 10.42, -10.188], [3.239, 2.58, -9.382], [-0.002, 5.779, -9.352], [3.234, 5.783, -9.34], [6.479, 2.586, -9.38], [3.244, 0.578, -9.335], [0.002, 0.579, -9.342], [0.003, 7.732, -9.282], [3.235, 7.735, -9.284], [3.24, 3.191, -7.502], [0.0, 3.193, -7.504], [-0.001, 5.164, -7.447], [3.238, 5.162, -7.442], [0.0, 8.438, -7.479], [3.238, 8.438, -7.478], [3.24, 10.421, -7.43], [0.001, 10.42, -7.434], [1.617, 5.831, -6.55], [4.858, 5.831, -6.55], [1.619, 0.606, -6.541], [4.861, 0.606, -6.541], [1.62, 2.589, -6.543], [4.858, 2.589, -6.543], [1.62, 7.807, -6.518], [4.858, 7.807, -6.519], [4.858, 0.002, -4.651], [4.858, 8.472, -4.681], [4.858, 5.221, -4.656], [4.858, 3.242, -4.689], [1.619, 0.002, -4.651], [1.619, 8.472, -4.68], [1.619, 5.221, -4.656], [1.619, 3.241, -4.689], [3.239, 7.846, -3.74], [3.239, 5.866, -3.74], [3.239, 2.62, -3.74], [3.239, 0.64, -3.74], [6.478, 7.846, -3.74], [6.478, 5.866, -3.74], [6.478, 2.62, -3.74], [6.478, 0.64, -3.74], [6.478, 0.008, -1.87], [6.478, 8.479, -1.87], [6.478, 5.233, -1.87], [6.478, 3.253, -1.87], [3.239, 0.008, -1.87], [3.239, 8.479, -1.87], [3.239, 5.233, -1.87], [3.239, 3.253, -1.87], [4.858, 7.846, -0.935], [4.858, 5.866, -0.935], [4.858, 2.62, -0.935], [4.858, 0.64, -0.935], [1.619, 7.846, -0.935], [1.619, 5.866, -0.935], [1.619, 2.62, -0.935], [1.619, 0.64, -0.935], [1.619, 0.008, 0.935], [1.619, 8.479, 0.935], [1.619, 5.233, 0.935], [1.619, 3.253, 0.935], [4.858, 0.008, 0.935], [4.858, 8.479, 0.935], [4.858, 5.233, 0.935], [4.858, 3.253, 0.935], [6.478, 7.846, 1.87], [6.478, 5.866, 1.87], [6.478, 2.62, 1.87], [6.478, 0.64, 1.87], [3.239, 7.846, 1.87], [3.239, 5.866, 1.87], [3.239, 2.62, 1.87], [3.239, 0.64, 1.87], [3.239, 0.008, 3.74], [3.239, 8.479, 3.74], [3.239, 5.233, 3.74], [3.239, 3.253, 3.74], [6.478, 0.008, 3.74], [6.478, 8.479, 3.74], [6.478, 5.233, 3.74], [6.478, 3.253, 3.74], [1.619, 7.831, 4.656], [1.619, 5.852, 4.707], [1.619, 2.636, 4.694], [1.62, 0.657, 4.625], [4.858, 7.84, 4.662], [4.858, 5.859, 4.693], [4.858, 2.631, 4.692], [4.858, 0.653, 4.628], [4.853, 10.465, 6.487], [1.621, 10.464, 6.481], [4.857, 5.226, 6.568], [1.618, 5.231, 6.596], [1.618, 8.472, 6.521], [1.618, 3.264, 6.568], [4.858, 8.473, 6.531], [4.856, 3.258, 6.566], [6.478, 0.669, 7.345], [3.235, 0.663, 7.361], [3.233, 7.828, 7.433], [0.003, 7.825, 7.433], [0.0, 2.638, 7.525], [3.234, 2.632, 7.52], [6.465, 5.852, 7.554], [3.249, 5.853, 7.552], [0.009, 10.455, 9.193], [3.222, 10.458, 9.223], [3.212, 8.459, 9.302], [0.022, 8.459, 9.304], [-0.015, 3.298, 9.406], [3.244, 3.298, 9.401], [3.315, 5.263, 9.439], [6.396, 5.262, 9.443], [1.611, 0.676, 10.002], [4.859, 0.609, 10.009], [4.848, 2.58, 10.326], [4.855, 7.99, 10.203], [1.619, 2.627, 10.379], [1.618, 7.938, 10.273], [1.62, 5.887, 10.36], [4.853, 6.027, 10.493], [1.637, 9.006, 11.99], [4.841, 8.916, 12.006], [1.419, 0.665, 12.014], [5.031, 0.683, 12.033], [3.428, 4.347, 12.24], [6.288, 4.356, 12.247], [1.619, 5.433, 12.361], [4.855, 5.839, 12.704], [3.076, 6.885, 12.732], [0.154, 6.894, 12.69], [3.234, 8.941, 13.28], [-0.001, 8.923, 13.28], [3.231, 2.646, 13.288], [0.008, 2.665, 13.308], [4.82, 0.554, 14.881], [1.664, 0.584, 14.853], [1.628, 3.922, 15.229], [4.845, 3.939, 15.257], [4.857, 7.914, 15.385], [1.616, 7.986, 15.438], [6.463, 9.58, 16.852], [6.47, 5.915, 16.494], [6.469, 2.347, 16.839], [3.244, 9.57, 16.864], [3.24, 5.917, 16.508], [3.239, 2.336, 16.827], [4.855, 0.753, 18.954], [4.858, 7.59, 18.684], [4.854, 4.287, 18.668], [1.611, 0.75, 18.945], [1.614, 7.597, 18.684], [1.616, 4.306, 18.667], [3.214, 2.635, 20.385], [3.246, 9.304, 20.392], [3.224, 5.926, 20.548], [6.492, 2.64, 20.377], [6.46, 9.304, 20.38], [6.482, 5.92, 20.554], [4.852, 0.736, 22.132], [4.855, 7.77, 22.156], [4.85, 4.12, 22.156], [1.615, 0.739, 22.131], [1.611, 7.781, 22.128], [1.611, 4.12, 22.194], [3.23, 2.334, 24.292], [3.233, 9.563, 24.258], [3.232, 5.955, 23.973], [6.462, 2.331, 24.295], [6.481, 9.58, 24.262], [6.469, 5.954, 23.989]]}}], "notes_on_the_results": {"notes": ["in cell 1 one or more of the contact's atoms have at least four O neighbours, as in their oxide, which the mixed layer's thickness can miss; the barrier is that of this reacted interface", "at electron barriers under 0.37 eV the Fermi level is inside r²SCAN's own conduction band, whose electrons may hold the barrier up", "in its cell the two crystals have mixed, so the interface isn't abrupt: the barrier there is that of the mixed layer found, and not of the contact's own crystal and face, and the interface energy includes the heat of that reaction, as far as this thin cell and short search let it go", "the search could add or remove atoms at the chemical potentials given, as if from a reservoir, and the interface energy includes what that gained; had the two crystals been their only source, with pure elements left over, the same cells would give −1.45 J/m², or less if those elements reacted in turn"]}, "run_times": ["structure search with the learned potential PET-MAD (198 atoms): 954 s on 16 vCPUs (AMD EPYC).", "r²SCAN relaxation in our DFT code (198 atoms): 447 s on 16 vCPUs (AMD EPYC).", "r²SCAN single point in our DFT code (198 atoms): 617 s on 60 vCPUs (AMD EPYC)."]}